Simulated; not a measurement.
{"formula": "KSrYWO6", "space_group": "F-43m", "property": "orbital make-up of the electronic states", "method": {"name": "r²SCAN, with Löwdin's projections of the states", "program": "our DFT code", "known_error": "In our tests on 61 crystals, our DFT code and VASP agreed within 0.05 eV on a centre and 1 point on a share nine times in ten, but another choice of orbitals often changes a share by 10 to 60% of itself, and typically moves a centre by 0.1 eV, or by 0.3 for an early metal's d and 0.7 for a metal's p."}, "notes": ["Our DFT code projects the states on free atoms' orbitals, made orthogonal by Löwdin's method, and our own script averages over energy, so counts and shares are approximate.", "A shell's centre is the mean energy of the middle 80% of its filled states, over all its element's atoms, and its marks are the means around their 10% and 90% points. Its count includes its share of the bonds, so a formally empty shell has one too.", "What a shell has below the lowest energy that is counted, as in the 2s bands of N, O and F, is left out, so its count can be short.", "Energies are from the valence-band top, and states are counted down to −12 eV, or −17 for K 3p. A shell may have gaps between its marks, so its centre is a mean and needn't be a level. Weight in a distant band can pull a mark far out, and the centre too.", "The shares of the highest filled and the lowest empty state are means over any states that are degenerate with them. Those within 0.3 eV can differ, since a flatter band nearby can outweigh that state.", "The rest of the states lies in shells that aren't named, such as most elements' outer s, or in no orbital, as between the atoms. Most metals' empty p shells aren't projected on, so their neighbours' counts and shares take in part of that weight.", "The empty d shell of Sr is projected on for the shares, and not for the counts.", "The d shells of Sr and Y are wide enough to take in part of the neighbours' states, so their weight in the filled states can be too high.", "These states are calculated without spin–orbit coupling, which would split W 5d.", "The remaining notes are on the crystal's structure and ground state.", "The gap in r²SCAN is typically 20 to 30% too narrow, by our tests."], "values": {"filled_shells": {"K 3p": {"electrons_per_atom": 6.0, "centre_eV": -11.53, "lower_mark_eV": -11.6, "upper_mark_eV": -11.5}, "Y 4d": {"electrons_per_atom": 1.3, "centre_eV": -2.67, "lower_mark_eV": -4.7, "upper_mark_eV": -1.0}, "W 5d": {"electrons_per_atom": 3.0, "centre_eV": -4.13, "lower_mark_eV": -4.8, "upper_mark_eV": -3.6}, "O 2p": {"electrons_per_atom": 5.0, "centre_eV": -2.04, "lower_mark_eV": -4.3, "upper_mark_eV": -0.5}}, "shares_within_0.3_eV_of_the_valence_band_top_percent": {"O 2p": 98, "the rest": 1}, "shares_within_0.3_eV_of_the_conduction_band_bottom_percent": {"W 5d": 58, "Y 4d": 21, "O 2p": 14, "Sr 4d": 4, "the rest": 3}, "shares_of_the_highest_filled_state_percent": {"O 2p": 99, "the rest": 1}, "shares_of_the_lowest_empty_state_percent": {"W 5d": 61, "Y 4d": 23, "O 2p": 8, "Sr 4d": 4, "the rest": 3}}, "structure": {"cell": {"a": 8.275}, "sites": [["K", "4a", 0, 0, 0], ["Sr", "4b", 0.5, 0.5, 0.5], ["Y", "4c", 0.25, 0.25, 0.25], ["W", "4d", 0.75, 0.75, 0.75], ["O", "24g", 0.5182, 0.25, 0.25]], "relaxed_in": "r²SCAN", "starting_structure": "a calculated one from the Materials Project"}, "ground_state": {"method": "r²SCAN", "program": "our DFT code", "energy_above_hull_meV_per_atom": 28, "magnetic_order": "none"}, "notes_on_the_results": {"notes": ["The highest energy at which K 3p holds most of the states is −11.43 eV, and the next band begins 6.45 eV above that."]}, "run_times": {"this_property": ["Our DFT code, r²SCAN single point with density of states, 2 runs (10 atoms, 6×6×6 k-mesh, 12×12×12 k-mesh for the density of states): 10 to 12 s each on 16 vCPUs (Intel Xeon).", "Of these, the runs added for the analysis of the shells (methods run: r²SCAN) used 3.2 vCPU-minutes.", "Of these, the runs added for the analysis of the band edges (methods run: r²SCAN) used 2.7 vCPU-minutes.", "A calculation may also rest on runs that weren't added for it."]}}